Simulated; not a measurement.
{"formula": "La4Co3O10", "space_group": "Fmm2", "property": "plasma frequency and Fermi velocity", "method": {"name": "r²SCAN+U (U = 2.3 eV on Co)", "program": "The DFT code and BoltzTraP2 26.3.1", "known_error": "In our tests on 28 metals, its plasma frequencies missed the measured ones by 13% in the median and were mostly too high, most of all in the magnets Fe and FeSn, at 1.7 and 2.6 times the measured."}, "notes": ["BoltzTraP2 interpolated the bands from 903 irreducible k-points. The sums over the Fermi surface are at 300 K, without spin–orbit coupling. The plasma frequency is Drude's, unscreened. All electrons are taken to have one mean free path λ, which isn't calculated. Correlations that make electrons heavier are left out.", "These figures depend on the U, and this method can leave a real Mott insulator metallic.", "These are the figures of the magnetic order that is given, and can change much with that order.", "The remaining notes are on the crystal's structure and ground state.", "r²SCAN+U can choose the wrong magnetic order, or give one to a crystal that really has none.", "With a U, an order of the d orbitals can distort a crystal far more than it really does."], "caution": "The crystal's structure or ground state is in some doubt; see the notes after the results.", "values": {"plasma_frequency_eV": 1.69, "rms_fermi_velocity_1e5_m_per_s": 4.76, "resistivity_times_mean_free_path_1e-16_ohm_m2": 89.3, "lowest_plasma_frequency_eV": 0.34, "highest_plasma_frequency_eV": 2.05, "resistivity_times_mean_free_path_along_best_axis_1e-16_ohm_m2": 60.9, "resistivity_times_mean_free_path_along_worst_axis_1e-16_ohm_m2": null, "spin_polarisation_of_current_percent": 100}, "structure": {"cell": {"a": 5.406, "b": 28.366, "c": 5.425}, "sites": [["La", "8c", 0, 0.066, 0], ["La", "8c", 0, 0.1989, 0.0137], ["Co", "4a", 0, 0, 0.5032], ["Co", "8c", 0, 0.1386, 0.5064], ["O", "8c", 0, 0.0665, 0.5028], ["O", "8c", 0, 0.2176, 0.5023], ["O", "8d", 0.2492, 0, 0.754], ["O", "16e", 0.2478, 0.1394, 0.759]], "relaxed_in": "r²SCAN+U (U = 2.3 eV on Co)", "starting_structure": "a calculated one from the Materials Project"}, "ground_state": {"method": "r²SCAN+U", "program": "dft", "energy_above_hull_meV_per_atom": 24, "magnetic_order": "ferromagnetic"}, "notes_on_the_results": {"notes": ["The plasma frequency is 2.05 eV along c, 2.05 along a and 0.34 along b, with a root mean square of 1.69.", "The resistivity times λ is 60.9 × 10⁻¹⁶ Ω m² along c, 61.2 along a and 1200 along b, with a harmonic mean of 89.3. A product of over 999 isn't given as a value, since it is only rough, and the k-mesh's noise can make it far too low.", "The mean plasma frequency is 1.69 eV for the majority spin and 0.00 eV for the minority spin, which add in squares. In these sums the two spins have 0.06 and 0.00 states per eV and atom. With one relaxation time, the current's spin polarisation is 100%, in favour of the majority spin.", "The remaining notes are on the crystal's structure and ground state.", "The crystal's relaxation began in space group I4/mmm with 17 atoms in the primitive cell, and didn't keep that symmetry.", "Another structure of this formula, one from the Materials Project in space group P2_1/c, lies 14 meV per atom below the crystal.", "The crystal comes out as a metal with its U, which suits insulators: a U favours moments, and an order of charges or orbitals that would open a gap can be missed."]}, "run_times": {"this_property": ["r²SCAN+U single point with band energies, 6 runs (17 atoms, 486 k-points, spin-polarised): from 2.2 min (bands at 136 k-points) to 4.0 min (bands at 320 k-points) on 16 vCPUs (Intel Xeon), summing to 18 min.", "BoltzTraP2, band interpolation and Boltzmann transport, 3 runs (17 atoms, 4 bands): from 3 s (136 irreducible k-points) to 5 s (903 irreducible k-points) on 4 vCPUs (Intel Xeon), summing to 11 s.", "Together these used 4.8 vCPU-hours."]}}